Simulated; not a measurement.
{"formula": "AgAuP3", "space_group": "C2/m", "property": "infrared spectrum", "method": {"name": "r²SCAN, from the harmonic vibrations at Γ and the Born charges", "program": "dft", "known_error": "In our tests of r²SCAN on 200 measured infrared and Raman lines of 41 crystals, half of the frequencies were within 1.6% and nine in ten within 7%, soft ones worst, but no intensity was compared with a measurement."}, "notes": ["By symmetry, the optical modes are 6Ag + 6Bg, seen in Raman spectra alone; and 7Au + 8Bu, seen in infrared spectra alone.", "Only a few kinds of bond are examined in naming a mode's motion, so it may also stretch others.", "The lines are at their harmonic, transverse frequencies. Stability away from Γ wasn't calculated. Intensities are areas, averaged over directions and for a mole of the formula as it's written. A relative one has the largest as 100, and is null where symmetry forbids the line. Brackets give the direction of the field that is absorbed. Only the main shares of the kinetic energy are given.", "The values leave out spin–orbit coupling."], "caution": "Some of these results are doubtful; see the notes after them.", "values": {"infrared_active_lines": 15, "strongest_line_cm-1": null}, "structure": {"cell": {"a": 5.829, "b": 14.81, "c": 4.727, "beta": 106.85}, "sites": [["Ag", "4e", 0.25, 0.25, 0], ["Au", "4h", 0, 0.1096, 0.5], ["P", "4i", 0.3171, 0, 0.0335], ["P", "8j", 0.1671, 0.3802, 0.681]], "relaxed_in": "r²SCAN", "starting_structure": "a calculated one, made by putting other elements into a structure from the Materials Project or the Crystallography Open Database and relaxing it with the learned potential PET-OMat"}, "ground_state": {"method": "r²SCAN", "program": "dft", "energy_above_hull_meV_per_atom": 7, "magnetic_order": "none"}, "notes_on_the_results": {"notes": ["In r²SCAN the gap is only 0.22 eV, under the 0.3 eV that we ask of an infrared spectrum. So the spectrum's numbers are only as calculated, and none but the number of lines counts as a value.", "The Born charges, as means over directions and each element's atoms, are 0.99 for Ag, 0.07 for Au and −0.35 for P. A line's dipole needn't follow from the mean Born charges, since their principal values run from 0.49 to 1.41 for Ag and from −0.70 to 0.30 for P.", "The remaining notes are on the crystal's structure and ground state.", "The crystal lies 7 meV per atom above another structure of this formula, one from our own calculations in space group C2/m too but with its atoms arranged differently.", "In r²SCAN, a gap as narrow as this crystal's is often half the real one, or less."]}, "run_times": {"this_property": ["r²SCAN DFPT Γ-point phonons, permittivity and Born charges with their ground state (10 atoms, 135 k-points, 189-point k-mesh for the density and further k-points of its own for the field's response): 2.2 min on 16 vCPUs (AMD EPYC)."]}}